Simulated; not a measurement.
{"formula": "MgAl2O4", "space_group": "Fd-3m", "property": "a dopant's or impurity's charge states, levels and formation energy", "of": {"defect": "Pb on Al's site"}, "series": ["Guests on Al's site in MgAl2O4 (Fd-3m)", "Pb on Al's site in different crystals"], "results": {"r²SCAN": {"method": {"name": "r²SCAN supercell at one k-point, searched from several starting structures in PBEsol, corrected for its size, and set against HSE06's band edges, with the energies of the states that are stable or nearly so from a larger supercell of 182 atoms", "program": "VASP 6.6.1 for the supercells and the alignment of the band edges, and our DFT code for the host's permittivities, gap in HSE06 and competing phases, with our own scripts for the search, the relaxations and the size correction", "known_error": "As it's run here, 16 levels of single donors were 0.12 eV from measured ones on average, or 39% of their mean depth. It gave no value for 4 more, which may be the harder ones. The tests of the method as it's run here weren't blind: the calculation, and our rules for which values count, were refined after results on those cases had been seen, though nothing was fitted to them. With earlier builds and no larger supercell, a blind test missed our pass mark on 20 donors, whose depths were 0.15 eV from measured ones on average (75% of the mean depth). Formation energies were checked only for 8 interstitial 3d metals in Si, and were 0.43 eV (16%) from measured ones on average, and mostly too low.", "formation_energies": "They are VASP's, all lowered by 0.15 eV, which is our DFT code's difference from it on single points at a charge of +1, each with its own elements. That is because VASP's PAW files here are lighter."}, "values": {"host_band_gap_in_HSE06_eV": 7.18, "stable_charges": [1, 0, -1], "transition_levels": [{"charges": "+1/0", "above_valence_band_eV": 3.97, "below_conduction_band_eV": 3.21}, {"charges": "0/-1", "above_valence_band_eV": 4.05, "below_conduction_band_eV": 3.13}], "formation_energy_with_fermi_level_at_valence_band_top_eV": {"+1": -0.65, "0": 3.32, "-1": 7.37, "-2": 14.6, "-3": 22.04}, "formation_energy_with_fermi_level_in_mid_gap_eV": 2.94, "growth_for_these_energies": {"favours_the_defect": "most", "chemical_potentials_from_elements_at_0_K_eV": {"Pb": -1.39, "Al": -6.77}, "in_equilibrium_with": ["O₂ gas at 1000 K and 1 bar", "solid PbO from the Materials Project", "solid MgO from the Materials Project"]}, "unpaired_electrons": {"+1": 0, "0": 1, "-1": 0}, "capture_of_a_carrier": {"charge_before": 0, "captures": "hole", "zero_phonon_line_eV": 3.97, "mean_phonon_energy_meV": 68, "huang_rhys_factor": 20.8, "classical_barrier_to_nonradiative_capture_eV": 1.15, "emission_peak_if_radiative_eV": 2.55, "emission_width_at_300_K_eV": 0.79}}, "bader_charges": {"method": "Bader's partition of r²SCAN's density in our DFT code, on VASP's structures and spins, in units of e. They are usually much smaller than formal charges.", "by_the_cell's_charge": {"+1": {"guest": 2.17, "atom_that_it_replaces": 2.59, "nearest_neighbours": [{"element": "O", "count": 6, "mean_charge": -1.53, "in_the_perfect_crystal": -1.73}]}, "0": {"guest": 1.65, "atom_that_it_replaces": 2.59, "nearest_neighbours": [{"element": "O", "count": 6, "mean_charge": -1.58, "in_the_perfect_crystal": -1.73}]}, "−1": {"guest": 1.26, "atom_that_it_replaces": 2.59, "nearest_neighbours": [{"element": "O", "count": 6, "mean_charge": -1.65, "in_the_perfect_crystal": -1.73}]}}}, "second_code": {"method": "Our DFT code repeated the stable states in r²SCAN as single points on VASP's structures and spins, with its own PAW files and its own energies of the elements. It then searched each for a lower electronic state, with the spin free and the atoms held. The structures, the band edges, any change in a larger supercell and any hydrogen-like estimate are taken from the first calculation, so those aren't checked.", "levels_above_valence_band": {"(+1/0)": {"VASP_eV": 3.97, "dft_eV": 4.04, "difference_as_percent_of_the_gap": 1.0}, "(0/−1)": {"VASP_eV": 4.05, "dft_eV": 4.08, "difference_as_percent_of_the_gap": 0.4}}, "formation_energy_from_the_elements_in_mid_gap": {"VASP_eV": 8.47, "dft_eV": 8.31, "difference_as_percent": -1.8}, "search_by_charge": {"+1": "It found no state more than 0.05 eV lower.", "0": "It found no state more than 0.05 eV lower.", "−1": "It found no state more than 0.05 eV lower."}}, "g0w0": {"method": "Our DFT code ran G₀W₀ from r²SCAN, without spin–orbit coupling, on the host's own cell, with a k-mesh of 3×3×3, and on the defect's closed shells, with the supercell's 84 sites and one k-point. A closed shell's quasiparticle gives the level with the atoms held, and our own code corrects that for the cell's size, taking its charge as a point. VASP's energy of the relaxation that follows is added where an electron leaves, and subtracted where one arrives. A level that takes several electrons at once is the mean of its steps. These levels weren't converged in the cell's size or checked against measurements, and a d or f level can depend strongly on the functional from which G₀W₀ starts.", "host's_gap_eV": 8.76, "levels": {"(+1/0)": {"r²SCAN's_level_as_percent_of_HSE06's_gap": 55, "G₀W₀'s_level_above_its_valence_band_eV": 4.67, "as_percent_of_its_gap": 53, "steps": [{"from_charge": 1, "to_charge": 0, "G₀W₀'s_level_with_the_atoms_held_eV": 6.39, "r²SCAN's_relaxation_energy_eV": 1.67, "change_in_a_larger_supercell_eV": -0.05}]}, "(0/−1)": {"r²SCAN's_level_as_percent_of_HSE06's_gap": 56, "G₀W₀'s_level_above_its_valence_band_eV": 4.67, "as_percent_of_its_gap": 53, "steps": [{"from_charge": -1, "to_charge": 0, "G₀W₀'s_level_with_the_atoms_held_eV": 3.59, "r²SCAN's_relaxation_energy_eV": 1.17, "change_in_a_larger_supercell_eV": -0.09}]}}}}, "HSE06": {"method": {"name": "HSE06 supercell at one k-point, with the atoms relaxed from where r²SCAN left them after a search in PBEsol, and corrected for its size, with r²SCAN's changes of energy in a larger supercell of 182 atoms", "program": "Our DFT code, after the semilocal runs in VASP 6.6.1, with our own scripts for the search, the relaxations and the size correction", "known_error": "As it's run here, 19 levels of single donors were 0.10 eV from measured ones on average, or 32% of their mean depth. It gave no value for 1 more, which may be the harder ones. The tests of the method as it's run here weren't blind: the calculation, and our rules for which values count, were refined after results on those cases had been seen, though nothing was fitted to them. With an earlier build of VASP, no larger supercell and the atoms held, a blind test missed our pass mark on 20 donors, whose depths were 0.13 eV from measured ones on average (59% of the mean depth)."}, "values": {"host_band_gap_eV": 7.18, "stable_charges": [1, -1, -2], "further_charges_may_be_stable": true, "transition_levels": [{"charges": "+1/-1", "above_valence_band_eV": 4.03, "below_conduction_band_eV": 3.15}, {"charges": "-1/-2", "above_valence_band_eV": 7.12, "below_conduction_band_eV": 0.06}]}}, "DD-RSH-CAM": {"method": {"name": "DD-RSH-CAM supercell at one k-point, with the atoms relaxed from where r²SCAN left them after a search in PBEsol, and corrected for its size, with r²SCAN's changes of energy in a larger supercell of 182 atoms", "program": "Our DFT code, after the semilocal runs in VASP 6.6.1, with our own scripts for the search, the relaxations and the size correction", "known_error": "As it's run here, 20 levels of single donors were 0.15 eV from measured ones on average, or 50% of their mean depth, and mostly too deep. The tests of the method as it's run here weren't blind: the calculation, and our rules for which values count, were refined after results on those cases had been seen, though nothing was fitted to them. With an earlier build of VASP, no larger supercell and the atoms held, a blind test missed our pass mark on 17 donors, whose depths were 0.19 eV from measured ones on average (79% of the mean depth)."}, "values": {"host_band_gap_eV": 9.23, "stable_charges": [1, -1, -2, -3], "further_charges_may_be_stable": true, "transition_levels": [{"charges": "+1/-1", "above_valence_band_eV": 5.59, "below_conduction_band_eV": 3.65}, {"charges": "-1/-2", "above_valence_band_eV": 8.55, "below_conduction_band_eV": 0.68}, {"charges": "-2/-3", "above_valence_band_eV": 8.72, "below_conduction_band_eV": 0.51}]}}}, "formation_energy_from_the_elements_in_mid_gap": {"about": "The guest comes from its element at 0 K, and any atom that it replaces returns to its own, so no compound limits their chemical potentials. The Fermi level is in the middle of HSE06's gap, and each method has its own lowest charge there. The elements have r²SCAN's structures and magnetic orders in each method, but for weak moments and moves worth under 0.05 eV, and any change that r²SCAN found in a larger supercell is added in each. Unless it's noted otherwise, the r²SCAN and rev-vdW-DF2 values are VASP's, shifted by our DFT code's difference from it on single points in r²SCAN. The HSE06 value comes from the same code and supercells as its levels, with no dispersion forces. The rev-vdW-DF2 value comes from single points in VASP on r²SCAN's structures and spins, at each charge within 0.5 eV of the lowest in r²SCAN. HSE06's and rev-vdW-DF2's formation energies haven't been checked against measurements.", "r²SCAN": {"program": "VASP, shifted towards our DFT code", "charge": 1, "energy_eV": 8.31}, "HSE06": {"program": "our DFT code", "charge": 1, "energy_eV": 8.49, "by_charge_with_fermi_level_at_valence_band_top_eV": {"+1": 4.9, "−1": 12.96, "−2": 20.08}}, "rev-vdW-DF2": {"program": "VASP, shifted towards our DFT code", "charge": 1, "energy_eV": 8.3}, "agreement": {"on_the_sign": "they agree", "spread_eV": 0.19, "spread_as_percent_of_the_mean_size": 2}}, "explaining_quantities": {"about": "These are for the first supercell, and the charges that came out stable, except those whose energy is only an estimate. Each functional relaxes from the last one's structure, and stops once it's predicted to gain under 8 meV more (16 in r²SCAN, after its first step), so distances may be a few hundredths of an Å off its own minimum, or still the last one's. One k-point can split bonds that should be equal, by as much as 6% for a soft centre in a narrow gap, and so a splitting of that size doesn't show a real distortion. A guest's move off its site may be false too. Orbitals are Kohn–Sham ones at the supercell's one k-point, which misses the band edges, and count from that functional's own valence-band top with no correction for the cell's charge, so they aren't transition levels. The nearest atoms needn't all be bonded.", "host_band_edges_on_r²SCAN's_structure_with_the_mean_potentials_aligned": {"r²SCAN": {"valence_band_top_eV": 0.0, "conduction_band_bottom_eV": 6.2}, "HSE06": {"valence_band_top_eV": -0.86, "conduction_band_bottom_eV": 6.32}}, "host_static_permittivity_in_r²SCAN_principal_values": [8.0, 8.0, 8.0], "r²SCAN": {"moments_and_shares": "within VASP's atomic spheres", "nearest_atoms_of_the_replaced_atom_Å": {"O": [1.92, 1.92, 1.92, 1.92, 1.92, 1.92]}, "by_charge": {"+1": {"nearest_atoms_Å": {"O": [2.11, 2.11, 2.11, 2.11, 2.11, 2.12]}, "guest_off_its_site_Å": 0.0, "largest_move_of_a_host_atom_Å": 0.21, "the_cell's_moment_μB": 0, "highest_filled_orbital": {"eV": -0.12, "percent_on_the_guest": 0}, "lowest_empty_orbital": {"eV": 4.15, "percent_on_the_guest": 38}}, "0": {"no_atom_moved_in_this_functional": true, "nearest_atoms_Å": {"O": [2.24, 2.24, 2.24, 2.24, 2.25, 2.26]}, "guest_off_its_site_Å": 0.02, "largest_move_of_a_host_atom_Å": 0.37, "the_cell's_moment_μB": 1, "moment_on_the_guest_μB": 0.28, "highest_filled_orbital": {"eV": 2.82, "percent_on_the_guest": 35}, "lowest_empty_orbital": {"eV": 3.45, "percent_on_the_guest": 36}}, "-1": {"no_atom_moved_in_this_functional": true, "nearest_atoms_Å": {"O": [2.34, 2.34, 2.34, 2.35, 2.36, 2.38]}, "guest_off_its_site_Å": 0.11, "largest_move_of_a_host_atom_Å": 0.55, "the_cell's_moment_μB": 0, "highest_filled_orbital": {"eV": 2.7, "percent_on_the_guest": 31}, "lowest_empty_orbital": {"eV": 6.54, "percent_on_the_guest": 34}}}}, "HSE06": {"moments_and_shares": "Hirshfeld's and Voronoi's, in our DFT code", "nearest_atoms_of_the_replaced_atom_Å": {"O": [1.92, 1.92, 1.92, 1.92, 1.92, 1.92]}, "by_charge": {"+1": {"nearest_atoms_Å": {"O": [2.1, 2.1, 2.11, 2.11, 2.11, 2.11]}, "guest_off_its_site_Å": 0.01, "largest_move_of_a_host_atom_Å": 0.2, "the_cell's_moment_μB": 0, "highest_filled_orbital": {"eV": -0.14, "percent_on_the_guest": 0}, "lowest_empty_orbital": {"eV": 5.38, "percent_on_the_guest": 30}}, "-1": {"nearest_atoms_Å": {"O": [2.33, 2.33, 2.33, 2.33, 2.35, 2.37]}, "guest_off_its_site_Å": 0.1, "largest_move_of_a_host_atom_Å": 0.54, "the_cell's_moment_μB": 0, "highest_filled_orbital": {"eV": 3.17, "percent_on_the_guest": 28}, "lowest_empty_orbital": {"eV": 7.64, "percent_on_the_guest": 22}}, "-2": {"nearest_atoms_Å": {"O": [2.37, 2.37, 2.37, 2.37, 2.59, 2.59]}, "guest_off_its_site_Å": 0.0, "largest_move_of_a_host_atom_Å": 0.73, "the_cell's_moment_μB": 1, "moment_on_the_guest_μB": 0.37, "highest_filled_orbital": {"eV": 5.53, "percent_on_the_guest": 32}, "lowest_empty_orbital": {"eV": 7.1, "percent_on_the_guest": 29}}}}, "DD-RSH-CAM": {"moments_and_shares": "Hirshfeld's and Voronoi's, in our DFT code", "nearest_atoms_of_the_replaced_atom_Å": {"O": [1.91, 1.91, 1.91, 1.91, 1.91, 1.91]}, "by_charge": {"+1": {"nearest_atoms_Å": {"O": [2.09, 2.09, 2.09, 2.09, 2.1, 2.1]}, "guest_off_its_site_Å": 0.0, "largest_move_of_a_host_atom_Å": 0.19, "the_cell's_moment_μB": 0, "highest_filled_orbital": {"eV": -0.14, "percent_on_the_guest": 2}, "lowest_empty_orbital": {"eV": 7.9, "percent_on_the_guest": 30}}, "-1": {"nearest_atoms_Å": {"O": [2.33, 2.33, 2.34, 2.34, 2.35, 2.37]}, "guest_off_its_site_Å": 0.1, "largest_move_of_a_host_atom_Å": 0.55, "the_cell's_moment_μB": 0, "highest_filled_orbital": {"eV": 3.64, "percent_on_the_guest": 31}, "lowest_empty_orbital": {"eV": 9.68, "percent_on_the_guest": 23}}, "-2": {"nearest_atoms_Å": {"O": [2.36, 2.36, 2.36, 2.36, 2.59, 2.6]}, "guest_off_its_site_Å": 0.0, "largest_move_of_a_host_atom_Å": 0.73, "the_cell's_moment_μB": 1, "moment_on_the_guest_μB": 0.38, "highest_filled_orbital": {"eV": 6.22, "percent_on_the_guest": 34}, "lowest_empty_orbital": {"eV": 9.22, "percent_on_the_guest": 29}}, "-3": {"nearest_atoms_Å": {"O": [2.38, 2.38, 2.38, 2.39, 2.81, 2.82]}, "guest_off_its_site_Å": 0.02, "largest_move_of_a_host_atom_Å": 0.96, "the_cell's_moment_μB": 0, "highest_filled_orbital": {"eV": 6.13, "percent_on_the_guest": 35}, "lowest_empty_orbital": {"eV": 9.34, "percent_on_the_guest": 26}}}}}, "structure": {"host": {"relaxed_in": "r²SCAN", "relaxed_by": "our DFT code", "origin_choice": 2, "cell": {"a": 8.085}, "sites": [["Mg", "8a", 0.125, 0.125, 0.125], ["Al", "16d", 0.5, 0.5, 0.5], ["O", "32e", 0.2636, 0.2636, 0.2636]], "starting_structure": "a measured one from the Crystallography Open Database"}, "defect_in_r²SCAN": {"supercell_vectors_Å": [[-8.085, -4.042, 4.042], [-4.042, 4.042, 8.085], [-4.042, 8.085, -4.042]], "the_16_nearest_atoms_from_the_guest_by_charge_Å": {"+1": [["O", 2.1, 0.17, 0.17], ["O", -0.17, -0.17, -2.1], ["O", -2.1, -0.17, -0.17], ["O", 0.17, 0.17, 2.1], ["O", 0.17, 2.1, 0.17], ["O", -0.17, -2.1, -0.17], ["Al", 2.1, 0.04, 2.1], ["Al", -2.1, -0.04, -2.1], ["Al", 2.11, 2.1, 0.04], ["Al", 0.04, 2.11, 2.11], ["Al", -0.04, -2.11, -2.11], ["Al", -2.12, -2.11, -0.04], ["O", 1.94, 1.94, 1.95], ["O", -1.95, -1.95, -1.95], ["Mg", -1.04, 3.07, -1.04], ["Mg", 1.03, -3.08, 1.04]], "0": [["O", 2.22, 0.23, 0.21], ["O", -2.22, -0.2, -0.22], ["O", -0.22, -0.2, -2.22], ["O", 0.21, 0.23, 2.22], ["O", -0.23, -2.23, -0.22], ["O", 0.21, 2.24, 0.21], ["Al", 2.1, 0.08, 2.1], ["Al", -2.11, -0.05, -2.11], ["Al", -0.07, -2.1, -2.12], ["Al", -2.12, -2.1, -0.07], ["Al", 0.06, 2.12, 2.11], ["Al", 2.11, 2.12, 0.06], ["Mg", 1.02, -3.06, 1.02], ["Mg", 3.06, -1.02, -1.02], ["Mg", -1.02, -1.02, 3.06], ["Mg", 1.01, 1.05, -3.07]], "-1": [["O", -2.32, -0.16, -0.28], ["O", 0.21, 0.35, 2.3], ["O", -0.29, -0.17, -2.32], ["O", 2.31, 0.36, 0.23], ["O", 0.2, 2.34, 0.21], ["O", -0.32, -2.33, -0.31], ["Al", 2.07, 0.19, 2.08], ["Al", -0.13, -2.04, -2.17], ["Al", -2.18, -2.04, -0.12], ["Al", -2.14, 0.01, -2.13], ["Al", 2.08, 2.2, 0.04], ["Al", 0.03, 2.2, 2.09], ["Mg", 0.96, -2.99, 0.97], ["Mg", 3.0, -0.93, -1.04], ["Mg", -1.05, -0.93, 3.01], ["Mg", 0.94, 1.1, -3.08]]}}}, "notes": {"on all the methods": ["Charges from +1 to −3 were calculated, in a supercell of 84 atoms whose images lie 9.9 Å apart. There, at one mean-value k-point, away from Γ, VASP relaxed 43 defect structures with PBEsol, and then, with r²SCAN, the best at each charge that the defect held. A relaxation stops, often at its first step in the second functional, once it is predicted to gain under 4 meV more in the first or 8 meV in the second (16 after its first step), and that gain is counted. One that runs out of steps may have up to 50 meV left. The size correction (after Kumagai and Oba) uses a static permittivity of 8.0. Of the structures in PBEsol, 20 began from random distortions, at charges of +1, 0, −1, −2 and −3. Where PBEsol left other forms near the best there, the lowest few were relaxed in r²SCAN too. Last, four in PBEsol began from the best structure of a nearby charge. That stage found no clearly lower state that is counted.", "Only the nearest neighbours are listed, so longer bonds may be left out.", "Every value leaves out spin–orbit coupling, which in r²SCAN hardly changes the host's gap.", "The host was relaxed with its symmetry kept. On a coarser k-mesh that both codes took, VASP's gap with the supercell's PAW files differs from our DFT code's in HSE06 by −0.018 eV (−0.3%), and in DD-RSH-CAM by −0.079 eV (−0.9%). The conduction-band bottom is set by our DFT code's gap, so depths below it from VASP's cells would change by as much against VASP's own.", "DD-RSH-CAM's share of exact exchange comes from the electronic permittivity in r²SCAN, and wasn't made self-consistent. Fitted to the screening in the random-phase approximation on r²SCAN's bands, its inverse range is 1.50 Å⁻¹.", "The search can still miss a lower structure. In 91 settled defects of a random sample, twelve further random starting structures at each charge that they held lowered the least energy at some Fermi level by over 0.1 eV in 11, in r²SCAN's first supercell. The median of those falls was 0.4 eV (17% of the gap), and the largest 1.9 eV. Counting unstable charges too, 27 of 424 states fell by over 0.1 eV. This record's values include no such further random structures.", "To scale any error here, 0.1 eV is 1.4% of this crystal's gap in HSE06. The tests and other runs of ours that the methods' notes cite mostly used earlier builds of the programs."], "on r²SCAN": ["Aligned by the mean electrostatic potential, HSE06's valence-band top lies 0.86 eV below r²SCAN's, and its conduction-band bottom 0.11 eV above r²SCAN's, whose gap is 6.20 eV with the supercell's settings. Unless it is said below, a deep level stays put while those edges move, so its depth changes by that edge's shift.", "With r²SCAN, VASP also relaxed the states that are stable or nearly so in a larger supercell, of 182 atoms whose images lie 12.8 Å apart, and corrected them likewise. That changed their energies by −0.12 eV at +1, −0.17 eV at 0, −0.27 eV at −1 and −0.32 eV at −2. The results include those changes, while the structures and the relaxation that follows a capture are the first cell's. Any other charge takes the change of the nearest one that was repeated. Counting from the valence-band top, the first cell alone gave (+1/0) at 4.02 eV; (0/−1) at 4.15 eV. A still larger cell might move the formation energy by up to as much again, either way.", "At a charge of +1, it has 6 O at 2.11 Å, where Al had 6 O at 1.92 Å. At a charge of 0, with one unpaired electron, it has 6 O at 2.25 Å, where Al had 6 O at 1.92 Å. At a charge of −1, it has 6 O at 2.34 to 2.38 Å, where Al had 6 O at 1.92 Å.", "At a charge of −3 it or the atoms near it can rearrange, but the best such structure that was found misses being stable by 0.31 eV where it comes nearest: it has 6 O at 2.39 to 2.82 Å, where Al had 6 O at 1.92 Å, and 2 O atoms have moved 0.9 Å away from the defect's site.", "At a charge of 0 the defect can capture a hole from the valence-band top, which frees 3.97 eV. Of that relaxation, 0.46 eV is the correction for the cell's size, mostly for the ions' polarisation beyond it. The motion and its forces are only those within the cell. By the forces that set off that motion, the phonons' mean energy is 68 meV, and so the Huang–Rhys factor is 21. That makes the band 0.73 eV wide at half its height in the cold, and 0.79 eV at 300 K. The two states' parabolas cross 1.2 eV up, which is the classical barrier to capture without light. Any error in HSE06's gap passes into these energies. Stiff modes rule the phonons' mean energy, so the Huang–Rhys factor is a lower bound. The hole is taken from its band's edge, though by this method it first traps itself in this crystal, by 0.67 eV, which would lower the zero-phonon line by as much. In our tests of an earlier version of this method in GaN, emission peaks were 0.15 to 0.9 eV too low, or 4 to 26% of its gap.", "Spin–orbit coupling is left out, and could move a level in the 6p shell of Pb by half an eV or more, though hardly one in its 6s shell.", "O₂ is taken as no richer than at 1000 K and 1 bar, and all else is at 0 K. With the Fermi level less than 0.65 eV above the valence-band top its energy is below zero, so it would form until it had pushed the Fermi level back.", "The size correction reaches 1.6 eV in the first supercell, so the energy at a charge of −3 is less sure. The charge 0 is stable by only 0.04 eV, which is within this method's error, so it may not be stable at all. HSE06 often makes so wide a gap too narrow, by a few tenths of an eV or, in the widest, by over 2 eV, so levels may lie further from one edge or both than is given, and one just inside the true gap may be missed. The edges' error also passes into the formation energies of charged states, and of those with a shallow or localised carrier.", "The chemical potentials rest on energies at 0 K in r²SCAN, by our DFT code, of the elements, the host and any competing phases, each relaxed within its symmetry and searched for lower magnetic states in small cells. Those phases were picked from lists of known and predicted crystals by earlier calculations and learned potentials' estimates, so one may have been missed. Unmeasured cells that seem to be only the host with a little of the guest weren't counted."], "on HSE06": ["Our DFT code then relaxed the perfect cell and five of the defect's structures in HSE06, on the same lattice. The perfect cell's atoms hardly moved. The valence-band top and the gap of 7.18 eV are HSE06's by our DFT code for the crystal's own cell, whose atoms were relaxed likewise, but on a k-mesh and with its symmetry kept. That hardly changed the gap.", "At each structure's end our DFT code searched for a lower electronic state, with the net spin free. The atoms were held in that search, so it can miss a state that is lower only once they have moved. For the states that count it found none more than 0.03 eV lower.", "With r²SCAN, VASP also relaxed the states that are stable or nearly so in a larger supercell, of 182 atoms whose images lie 12.8 Å apart, and corrected them likewise. That changed their energies by −0.12 eV at +1, −0.17 eV at 0, −0.27 eV at −1 and −0.32 eV at −2. HSE06 wasn't run in that cell, and its energies at those charges are given the same changes. Any other charge takes the change of the nearest one that was repeated.", "As the Fermi level rises through the gap, the defect's charge goes from +1 to −1, then −2. (+1/−1) lies 4.03 eV above the valence-band top and 3.15 eV below the conduction-band bottom. It takes more than one electron at once, but there the charge 0 lies 0.02 eV higher, so near that a negative U isn't shown. (−1/−2) lies 7.12 eV above the valence-band top and 0.06 eV below the conduction-band bottom.", "Counting from the valence-band top, the study from r²SCAN's energies, in the same gap, has (+1/0) at 3.97 eV; (0/−1) at 4.05 eV.", "At a charge of +1, it has 6 O at 2.11 Å, where Al had 6 O at 1.92 Å. At a charge of −1, it has 6 O at 2.33 to 2.37 Å, where Al had 6 O at 1.92 Å. At a charge of −2, with one unpaired electron and 37% of the atoms' spin on one Pb, it has 6 O at 2.37 to 2.59 Å, where Al had 6 O at 1.92 Å, and 2 O atoms have moved 0.7 Å away from the defect's site.", "The defect's own relaxation in HSE06 gained 0.01 eV at +1, 0.02 eV at 0, 0.01 eV at −1, 0.01 eV at −2 and 0.01 eV at −3.", "The following capture's numbers are only for information, and aren't settled, since one of its two states isn't counted as stable. At a charge of −1 the defect can capture a hole from the valence-band top, which frees 4.01 eV. Of that relaxation, 0.45 eV is the correction for the cell's size, mostly for the ions' polarisation beyond it. The motion and its forces are only those within the cell. By the forces that set off that motion, the phonons' mean energy is 65 meV, and so the Huang–Rhys factor is 18. That makes the band 0.65 eV wide at half its height in the cold, and 0.71 eV at 300 K. The two states' parabolas cross 1.7 eV up, which is the classical barrier to capture without light. Any error in HSE06's gap passes into these energies. This capture is at the level (0/−1), 4.01 eV above the valence-band top and 3.17 eV below the conduction-band bottom. That isn't among the levels above, since the state at a charge of 0 misses being stable by 0.02 eV where it comes nearest. In that state, with one unpaired electron, it has 6 O at 2.23 Å, where Al had 6 O at 1.92 Å.", "Spin–orbit coupling is left out, and could move a level in the 6p shell of Pb by half an eV or more, though hardly one in its 6s shell. That near the conduction-band bottom, and at so high a charge, (−1/−2) may not lie in the gap at all, given the error of the correction for the cell's size.", "HSE06 often makes so wide a gap too narrow, by a few tenths of an eV or, in the widest, by over 2 eV, so levels may lie further from one edge or both than is given, and one just inside the true gap may be missed."], "on DD-RSH-CAM": ["Our DFT code then relaxed the perfect cell and five of the defect's structures in DD-RSH-CAM, on the same lattice. The perfect cell's atoms moved by up to 0.01 Å, which gained 0.05 eV, and the defect's structures were given the same moves beforehand. The valence-band top and the gap of 9.24 eV are DD-RSH-CAM's by our DFT code for the crystal's own cell, whose atoms were relaxed likewise, but on a k-mesh and with its symmetry kept. That narrowed the gap by 0.02 eV. DD-RSH-CAM's share of exact exchange falls from 100% at short range to 34% at long range, which is the inverse of the crystal's electronic permittivity, and is half way between at 0.3 Å.", "At each structure's end our DFT code searched for a lower electronic state, with the net spin free. The atoms were held in that search, so it can miss a state that is lower only once they have moved. For the states that count it found none more than 0.03 eV lower.", "With r²SCAN, VASP also relaxed the states that are stable or nearly so in a larger supercell, of 182 atoms whose images lie 12.8 Å apart, and corrected them likewise. That changed their energies by −0.12 eV at +1, −0.17 eV at 0, −0.27 eV at −1 and −0.32 eV at −2. DD-RSH-CAM wasn't run in that cell, and its energies at those charges are given the same changes. Any other charge takes the change of the nearest one that was repeated.", "As the Fermi level rises through the gap, the defect's charge goes from +1 to −1, then −2, then −3. (+1/−1) lies 5.59 eV above the valence-band top and 3.65 eV below the conduction-band bottom. It takes more than one electron at once, but there the charge 0 lies 0.08 eV higher, so near that a negative U isn't shown. (−1/−2) lies 8.55 eV above the valence-band top and 0.68 eV below the conduction-band bottom. (−2/−3) lies 8.72 eV above the valence-band top and 0.51 eV below the conduction-band bottom.", "Counting from the valence-band top, the study from r²SCAN's energies, in HSE06's gap of 7.2 eV, has (+1/0) at 3.97 eV; (0/−1) at 4.05 eV. That puts (+1/0) 3.21 eV and (0/−1) 3.13 eV below HSE06's conduction-band bottom.", "At a charge of +1, it has 6 O at 2.10 Å, where Al had 6 O at 1.91 Å. At a charge of −1, it has 6 O at 2.33 to 2.37 Å, where Al had 6 O at 1.91 Å. At a charge of −2, with one unpaired electron and 38% of the atoms' spin on one Pb, it has 6 O at 2.36 to 2.60 Å, where Al had 6 O at 1.91 Å, and 2 O atoms have moved 0.7 Å away from the defect's site. At a charge of −3, it has 6 O at 2.38 to 2.82 Å, where Al had 6 O at 1.91 Å, and 2 O atoms have moved 1.0 Å away from the defect's site.", "The defect's own relaxation in DD-RSH-CAM gained 0.02 eV at +1, 0.04 eV at 0, 0.03 eV at −1, 0.03 eV at −2 and 0.03 eV at −3.", "The following capture's numbers are only for information, and aren't settled, since one of its two states isn't counted as stable. At a charge of −1 the defect can capture a hole from the valence-band top, which frees 5.51 eV. Of that relaxation, 0.46 eV is the correction for the cell's size, mostly for the ions' polarisation beyond it. The motion and its forces are only those within the cell. By the forces that set off that motion, the phonons' mean energy is 67 meV, and so the Huang–Rhys factor is 21. That makes the band 0.73 eV wide at half its height in the cold, and 0.78 eV at 300 K. The two states' parabolas cross 3.0 eV up, which is the classical barrier to capture without light. Any error in DD-RSH-CAM's gap passes into these energies. This capture is at the level (0/−1), 5.51 eV above the valence-band top and 3.73 eV below the conduction-band bottom. That isn't among the levels above, since the state at a charge of 0 misses being stable by 0.08 eV where it comes nearest. In that state, with one unpaired electron, it has 6 O at 2.22 Å, where Al had 6 O at 1.91 Å.", "Spin–orbit coupling is left out, and could move a level in the 6p shell of Pb by half an eV or more, though hardly one in its 6s shell.", "The charge −2 is stable by only 0.08 eV, which is within this method's error, so it may not be stable at all. In our tests on oxides of Zn, Cd or main-group metals, DD-RSH-CAM's gap was usually wider than the measured one, in nine of them by 0.7 eV on average. So this gap may be too wide, and levels may lie nearer one edge or both than is given."]}, "run_times": ["HSE06 single point, with a search for lower states, in our DFT code, 2 runs (84 atoms): 163 to 258 s each on 8 vCPUs (AMD EPYC, Intel Xeon).", "HSE06 relaxation, with a search for lower states, in our DFT code, 6 runs (84 atoms): 75 to 1,243 s each on 8 vCPUs (AMD EPYC, Intel Xeon).", "HSE06 band edges of the host in our DFT code (14 atoms): 12 s on 16 vCPUs (AMD EPYC).", "HSE06 relaxation of the host's own cell in our DFT code (14 atoms): 20 s on 8 vCPUs (AMD EPYC).", "HSE06 band edges of the host in our DFT code (14 atoms): 80 s on 8 vCPUs (Intel Xeon).", "DD-RSH-CAM single point, with a search for lower states, in our DFT code, 2 runs (84 atoms): 335 to 407 s each on 8 vCPUs (AMD EPYC, Intel Xeon).", "DD-RSH-CAM relaxation, with a search for lower states, in our DFT code, 6 runs (84 atoms): 305 to 1,892 s each on 8 vCPUs (AMD EPYC, Intel Xeon).", "DD-RSH-CAM band edges of the host in our DFT code (14 atoms): 18 s on 16 vCPUs (AMD EPYC).", "DD-RSH-CAM relaxation of the host's own cell in our DFT code (14 atoms): 108 s on 8 vCPUs (Intel Xeon).", "DD-RSH-CAM band edges of the host in our DFT code (14 atoms): 52 s on 8 vCPUs (AMD EPYC).", "HSE06 single point of a reference in our DFT code, 2 runs (1 atoms): 11 to 18 s each on 8 vCPUs (AMD EPYC).", "r²SCAN single point, with a search for lower states, in our DFT code, 4 runs (84 atoms): 34 to 125 s each on 8 vCPUs (AMD EPYC, Intel Xeon).", "r²SCAN single point of a reference in our DFT code, 2 runs (1 atoms): 3 to 4 s each on 8 vCPUs (AMD EPYC).", "G₀W₀ of the host in our DFT code (14 atoms): 7 s on 16 vCPUs (AMD EPYC).", "G₀W₀ of a doped supercell in our DFT code, 2 runs (84 atoms): 42 to 157 s each on 16 vCPUs (AMD EPYC, Intel Xeon)."]}